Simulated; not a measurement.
{"formula": "La3BO3N2", "space_group": "Pnma", "property": "point defect", "of": {"defect": "F on O's site", "site": ["O", "4c", 0.4668, 0.25, 0.1102]}, "method": {"name": "r²SCAN supercell at one k-point, searched from several starting structures in PBEsol, relaxed in VASP, given its energies by single points in our DFT code, corrected for its size, and set against HSE06's band edges", "program": "VASP 6.6.1 for the supercells' structures, with our DFT code for their energies, our DFT code for the band edges and the permittivity, and pydefect 0.10.1 for the correction", "known_error": "Twenty donors' levels were 0.15 eV from measured ones on average, but the seven deeper than 0.1 eV were 0.4 off and the worst 1.4; formation energies were 0.5 eV off for Schottky and Frenkel pairs, nearly all in halides, and a like calculation of neutral oxygen vacancies was 0.8 eV off. All those tests but the oxygen vacancies' had VASP's energies for the supercells, and not our DFT code's. The cells weren't relaxed again in our DFT code, which would usually change the energies only slightly."}, "notes": ["Charges from +1 to −1 were calculated, in a supercell of 108 atoms whose images lie 11.0 Å apart. There, at one mean-value k-point, away from Γ, VASP relaxed twelve defect structures with PBEsol, and then, with r²SCAN, the best at each charge that the defect held. A relaxation stops, often at its first step in the second functional, once it is predicted to gain under 4 meV more in the first or 8 meV in the second, and that gain is counted. One that runs out of steps may have up to 50 meV left. The size correction (after Kumagai and Oba) uses a static permittivity of 23 to 28 by axis. Of three sites it is on the one that is lowest at a charge of +1, by 0.02 and 0.71 eV in PBEsol. Its other charges were started only there, and on another site its levels may differ.", "Only the nearest neighbours are listed, so longer bonds may be left out.", "The remaining notes are on the crystal's structure and ground state.", "The gap in r²SCAN is typically 20 to 30% too narrow, by our tests."], "caution": "Some of these results are doubtful; see the notes after them.", "values": {"host_band_gap_eV": 2.15, "stable_charges": [1, 0], "further_charges_may_be_stable": true, "transition_levels": [{"charges": "+1/0", "above_valence_band_eV": 2.13, "below_conduction_band_eV": 0.02, "kind": "shallow donor"}], "formation_energy_with_fermi_level_at_valence_band_top_eV": {"+1": -1.97, "0": 0.16}, "formation_energy_with_fermi_level_in_mid_gap_eV": -0.9, "growth_for_these_energies": {"favours_the_defect": "most", "chemical_potentials_from_elements_at_0_K_eV": {"F": -5.92, "O": -5.3}, "in_equilibrium_with": ["the phases into which the crystal would decompose, in its place", "solid BN from the Materials Project", "solid La₆BO₆N₃ from the Materials Project", "solid LaB₆ from the Materials Project", "solid LaBN₂ from the Materials Project", "solid LaOF from the Materials Project"]}}, "structure": {"cell": {"a": 12.721, "b": 3.706, "c": 11.029}, "sites": [["La", "4c", 0.1146, 0.25, 0.1101], ["La", "4c", 0.1275, 0.25, 0.7253], ["La", "4c", 0.3844, 0.25, 0.9172], ["B", "4c", 0.2902, 0.25, 0.4181], ["O", "4c", 0.4032, 0.25, 0.4211], ["O", "4c", 0.4464, 0.25, 0.7102], ["O", "4c", 0.4668, 0.25, 0.1102], ["N", "4c", 0.2329, 0.25, 0.5319], ["N", "4c", 0.2384, 0.25, 0.3002]], "relaxed_in": "r²SCAN", "starting_structure": "a calculated one from the Materials Project"}, "ground_state": {"method": "r²SCAN", "program": "our DFT code", "energy_above_hull_meV_per_atom": 7, "magnetic_order": "none"}, "notes_on_the_results": {"notes": ["Aligned by the mean electrostatic potential, HSE06's valence-band top lies 0.52 eV below r²SCAN's, and its conduction-band bottom 0.13 eV above r²SCAN's, whose gap is 1.50 eV with the supercell's settings. Unless it is said below, a deep level stays put while those edges move, so its depth changes by that edge's shift.", "The formation energies and levels are from single points in our DFT code with r²SCAN, at the same k-point, on the structures that VASP relaxed: the perfect cell's and the defect's at a charge of +1. The elements' energies are our DFT code's too, as the chemical potentials are. The structures, the spins, the orbitals that decide which states count and the band masses are VASP's. So are r²SCAN's own gap and band edges above.", "The level (+1/0) is shallow: no deeper state of its electron was found by a search that began in PBEsol, and a hydrogen-like model with a calculated band mass of 0.65 free-electron masses binds it by roughly 0.015 eV.", "At a charge of +1, it has 5 La at 2.49 to 2.71 Å and 2 O at 2.84 Å, where O had 5 La at 2.37 to 2.67 Å and 2 O at 2.93 Å.", "These energies put the crystal 7 meV per atom above its competing phases of other formulas, which is within the functional's error, so it is taken as level with them, which narrows the chemical potentials' range or fixes them.", "Much of the conduction-band bottom lies on La, whose 4f levels r²SCAN misplaces, so the defect's levels are less sure than usual. At a charge of −1 the extra electrons spread widely from each of the search's usual starting structures that settled in PBEsol, whose conduction band lies too low. So four distorted starting structures were relaxed again at a k-point where that band lies 0.65 eV higher. None gave a settled structure with those electrons localised in the gap. A DX centre isn't ruled out.", "F₂, N₂ and O₂ are taken as no richer than at 1000 K and 1 bar, and all else is at 0 K. With the Fermi level less than 1.97 eV above the valence-band top its energy is below zero, so it would form until it had pushed the Fermi level back."]}, "run_times": {"this_property": ["Our DFT code, r²SCAN single point (36 atoms, 20 k-points): 28 s on 4 vCPUs (AMD EPYC).", "Our DFT code, HSE06 single point (36 atoms, 32 k-points): 4.6 min on 32 vCPUs (AMD EPYC).", "Our DFT code, r²SCAN single point with band energies (36 atoms, 48 k-points, bands at 4 k-points): 15 s on 16 vCPUs (AMD EPYC).", "Our DFT code, r²SCAN DFPT Γ-point phonons, permittivity and Born charges with their ground state (36 atoms, 60 k-points, further k-points of its own for the field's response): 5.7 min on 16 vCPUs (AMD EPYC).", "pydefect, finite-size charge corrections, 11 runs: 2 to 4 s each on 4 vCPUs, summing to 32 s.", "Our DFT code, r²SCAN single point, 2 runs (108 atoms, 1 k-point): 53 s (charged cell) and 2.1 min on 4 vCPUs (Intel Xeon).", "Its runs, timed or not, include those on the perfect crystal, and any on an element, but not those behind its hull of competing phases."]}}